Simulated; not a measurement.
{"formula": "K2Co2PdO6", "space_group": "C2/m", "property": "spin–orbit splittings at the band edges", "method": {"name": "r²SCAN with spin–orbit coupling", "program": "dft", "known_error": "In our tests on 11 semiconductors with no atom heavier than tellurium, r²SCAN's split-off energies were typically 5% under the measured ones (in Carrier and Wei, arXiv:cond-mat/0403409), while its gaps are usually too narrow, and its spin splittings have had only one test against measurement (Sakano et al., arXiv:1205.3005)."}, "notes": ["The bands, and so the gap, were made self-consistent with spin–orbit coupling, with no atom moved.", "The crystal has an inversion, which with time reversal keeps every level twofold, so no band's spins are split.", "Coordinates of k are in the reciprocal axes of the conventional cell.", "The remaining notes are on the crystal's structure and ground state.", "In a compound of low-spin Fe, Co or Ni without moments, the gap in r²SCAN+U can be too wide as well as too narrow."], "structure": {"cell": {"a": 5.079, "b": 8.812, "c": 6.277, "beta": 105.48}, "sites": [["K", "4g", 0, 0.1662, 0], ["Co", "4h", 0, 0.3338, 0.5], ["Pd", "2c", 0, 0, 0.5], ["O", "4i", 0.2908, 0, 0.3363], ["O", "8j", 0.2256, 0.1719, 0.6625]], "relaxed_in": "r²SCAN+U (U = 2.3 eV on Co)", "starting_structure": "a guess, made by putting other elements into another crystal's structure, and relaxing or resizing it with learned potentials"}, "values": {"r²SCAN_gap_without_the_coupling_eV": 1.53, "r²SCAN_gap_with_the_coupling_eV": 1.53, "valence_top_at": "near k = (0.14, 0.41, 0.41)", "conduction_bottom_at": "near k = (0.53, 0, −0.49)", "valence_spin_splitting_meV": 0, "valence_spin_splitting_coefficient_α_eV_Å": 0, "conduction_spin_splitting_meV": 0, "conduction_spin_splitting_coefficient_α_eV_Å": 0}, "ground_state": {"method": "r²SCAN+U", "program": "dft", "energy_above_hull_meV_per_atom": 0, "magnetic_order": "none"}, "notes_on_the_results": {"notes": ["Without the coupling, neither edge is a threefold level that lies clear of the other bands, so no split-off energy is given."]}, "run_times": {"this_property": ["r²SCAN single point, 2 runs (11 atoms): 7 s (80 k-points) and 21 s (320 k-points) on 4 vCPUs (Intel Xeon).", "r²SCAN single point with band energies, 2 runs (11 atoms, 80 k-points): 19 s (bands at 56 k-points) and 26 s (bands at 116 k-points) on 4 vCPUs (Intel Xeon).", "r²SCAN+SOC single point with band energies (11 atoms, 80 k-points, with a search for the band edges over many further k-points): 12 s on 16 vCPUs (AMD EPYC).", "Together these used 8.1 vCPU-minutes."]}}